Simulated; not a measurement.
{"formula": "Ca2Mg3In5", "space_group": "Ibam", "property": "electric field gradients and quadrupole couplings", "method": {"name": "r²SCAN", "program": "dft", "known_error": "In our tests on 74 crystals, 83 quadrupole couplings of various elements lay typically 10% from the measured ones, and within 25% four times in five, though small ones can be far off."}, "notes": ["The gradients are for atoms at rest. Vzz is the tensor's principal value of largest size. A coupling is the size of eQVzz/h, for the isotope's tabulated quadrupole moment Q (Stone, IAEA, INDC(NDS)-0833, 2021). A site's number counts its element's sites in the structure's order.", "Spin–orbit coupling is left out, which can move the gradients at and beside In. In our tests it moved some heavy elements' by next to nothing, and Bi's in Bi₂Se₃ by over half."], "caution": "Some of these results are doubtful; see the notes after them.", "structure": {"cell": {"a": 12.804, "b": 12.923, "c": 6.423}, "sites": [["Ca", "8j", 0.1264, 0.2472, 0], ["Mg", "4a", 0, 0, 0.25], ["Mg", "8j", 0.1235, 0.6392, 0], ["In", "4b", 0.5, 0, 0.25], ["In", "8f", 0.246, 0, 0.25], ["In", "8j", 0.1223, 0.8523, 0]], "relaxed_in": "r²SCAN", "starting_structure": "a calculated one from the Alexandria database"}, "values": {"sites": {"Ca": {"Vzz_1e21_V_per_m2": 1.25, "asymmetry": 0.16, "isotope": "43Ca", "quadrupole_coupling_size_MHz": 1.23, "highest_NQR_line_MHz": 0.264}, "Mg1": {"Vzz_1e21_V_per_m2": 0.4, "asymmetry": 0.58, "isotope": "25Mg", "quadrupole_coupling_size_MHz": 1.95, "highest_NQR_line_MHz": 0.552}, "Mg2": {"Vzz_1e21_V_per_m2": -1.18, "asymmetry": 0.15, "isotope": "25Mg", "quadrupole_coupling_size_MHz": 5.67, "highest_NQR_line_MHz": 1.69}, "In1": {"Vzz_1e21_V_per_m2": -9.67, "asymmetry": 0.21, "Vzz_axis": "along b", "isotope": "115In", "quadrupole_coupling_size_MHz": 180, "highest_NQR_line_MHz": 30.0}, "In2": {"Vzz_1e21_V_per_m2": -5.91, "asymmetry": 0.68, "Vzz_axis": "at 47° to its shortest bond (to Mg)", "isotope": "115In", "quadrupole_coupling_size_MHz": 110, "highest_NQR_line_MHz": 17.7}, "In3": {"Vzz_1e21_V_per_m2": -9.86, "asymmetry": 0.14, "Vzz_axis": "at 21° to its shortest bond (to Mg)", "isotope": "115In", "quadrupole_coupling_size_MHz": 184, "highest_NQR_line_MHz": 30.6}}}, "ground_state": {"method": "r²SCAN", "program": "dft", "energy_above_hull_meV_per_atom": 101, "magnetic_order": "none"}, "notes_on_the_results": {"notes": ["By Löwdin's projections, In1's p orbital along the axis of Vzz holds 1.20 electrons, and the two across it 0.80 each on average; In2's p orbital along the axis of Vzz holds 0.96 electrons, and the two across it 0.75 each on average; In3's p orbital along the axis of Vzz holds 1.18 electrons, and the two across it 0.92 each on average. These counts move charge from anions to cations, so they compare only between sites with like neighbours, and to about 0.03 electron. In our tests such counts followed large changes of a gradient, but not always those of about 10%.", "At Ca, Mg1 and Mg2, a coarser mesh of k-points may change the gradient by up to a quarter, or by 0.04 × 10²¹ V/m² where it is small."]}, "run_times": {"this_property": ["r²SCAN single point with electric field gradients, 2 runs (20 atoms): 21 s (160 k-points) and 42 s (375 k-points) on 16 vCPUs (Intel Xeon).", "r²SCAN single point (20 atoms, 160 k-points): 40 s on 16 vCPUs (Intel Xeon).", "Together these used 27 vCPU-minutes."]}}